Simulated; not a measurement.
{"reaction": "[B(C₂O₄)(OH)(H₂O)] ⇌ [B(C₂O₄)(OH)₂]⁻ + H⁺", "what": "Loss of a proton from B(III) with 1 × oxalate, at a net charge of 0", "ligand": {"name": "oxalate", "as_a_neutral_molecule": "C₂H₂O₄", "SMILES_without_its_movable_protons,_and_with_its_donors_numbered": "[O-:1]C(=[O:2])C([O-:3])=[O:4]"}, "about": "An equilibrium in water at 25 °C and infinite dilution, of the sort that decides what wet etches, cleans and polishes dissolve and keep in solution. A complex here has one central atom, and is given in its lowest form found, with whatever number of bound waters that has. Ions and ligands are crossed to fill series, so many of these species would really precipitate, polymerise or react further, or form too slowly to be seen, and none of that is considered.", "series": ["Loss of a proton from M(III) with 1 × oxalate, at a net charge of 0", "Loss of a proton from B(III) with 1 × L, at a net charge of 0", "Loss of a proton from B(III) with n × oxalate, at a net charge of 0", "Loss of a proton from B(III) with 1 × oxalate, at a net charge of q"], "method": {"solvent": "There are two models of the water, both inside a continuum. The fuller one gives each solute 12 explicit outer waters, beyond any that are bound to its centre. The other has no outer waters. The continuum has no hydrogen bonds, and hydrates small or highly charged ions too weakly, so without outer waters a reaction that neutralises charge is often too favourable by many powers of ten.", "structures": "The learned potential OrbMol-v2, with a cheap continuum and corrections from DFT, searched the number of bound waters, the donors, the protons' places, the shape and the conformation. The lowest forms were then relaxed in B3LYP-D4 by PySCF, in C-PCM water with SMD's radii, with def2-SVP on H to F, def2-TZVP on heavier atoms (less the main groups' f functions), and diffuse functions on N, chalcogens and halogens. They were ranked by their free energy in ωB97M-V, the main method, less 8 kJ/mol for each bound water, which is our estimate of its gain from outer waters. The lowest was given outer waters, as were any close second and any likely form with one or two more bound waters, which may last only among outer ones. The lowest of those was then taken, by that method and the potential's vibrations, or by DFT's own where those were in doubt. It's used in every method. The model with no outer waters uses the form from which that cluster was begun, which needn't be its own lowest. Except under its clusters, a species is described below as it is with no outer waters.", "outer_waters": "The learned potential searched about 250 arrangements of the outer waters on that form, and B3LYP-D4 relaxed the whole of the likeliest cluster in which the solute keeps its protons and ligands. Its vibrations are from one-sided differences of DFT's forces, less the potential's estimate of their anharmonic error. A solute X has the chemical potential of X(H₂O)₁₂, less that of (H₂O)₁₂ at a twelfth of the liquid's concentration. One minimum so stands for the liquid's many arrangements. Bound waters may come off as it relaxes, which leaves more than 12 outer ones, and those further ones are subtracted at water's own chemical potential. The solute's conformation isn't searched again among the waters, so it may keep an inner hydrogen bond that they would really open. A free ligand, or an ion with only water's ligands, usually has the mean of two or three independent searches. Any CCSD(T) value with outer waters is ωB97M-V's, plus what CCSD(T) changes in the reaction without them, in which each proton is for this counted as H₃O⁺ less H₂O. There is none if a species has another form among the waters.", "free_energies": "All methods share the terms for nuclear motion: a rigid rotor with B3LYP-D4's unscaled harmonic vibrations, from differences of its forces, with Grimme's free-rotor entropy for modes under about 100 cm⁻¹. Small imaginary wavenumbers, which waters' nearly free turns often give, count as real. The terms include the spin's multiplicity and the symmetry number, which for a complex and its clusters is that of its donors on the nearest ideal polyhedron, halved if it's chiral and its ligand isn't. A linear complex has the whole molecule's, if that is larger. Other forms, conformers and orbital degeneracy aren't counted. Solutes are at 1 mol/L, and water is the pure liquid.", "energies": "Final energies are single points by PySCF, in the def2-TZVPD basis with density fitting, in SMD's continuum of water at 25 °C, with SMD18's radii for Br and I and at least 2 Å for each metal. Elements past Kr have def2's scalar-relativistic core potentials, and there is no other relativity, no spin–orbit coupling and no counterpoise correction. The second continuum is C-PCM, with 1.2 times the van der Waals radii (1.32 Å for H, and at least 2.4 Å for metals) and no surface tensions. The values in a vacuum are on the same structures. There most ions with two or more negative charges don't bind their last electrons, which only the basis holds in. CCSD(T) is a composite estimate of its basis limit in a vacuum, with ωB97M-V's solvation energy added: Hartree–Fock in quadruple zeta, MP2's correlation extrapolated from triple and quadruple zeta (both by PySCF), and Psi4's DLPNO-CCSD(T) less its local MP2 in triple zeta, with its normal cut-offs, but for a tight one on pairs and looser ones on triples. The bases are jun-cc-pV(n+d)Z for H, B to F and Al to Cl, cc-pwCVnZ for the d block, and aug-cc-pwCVnZ less its highest diffuse shell for the heavier p block, with core potentials from Cu on. The d block's outer cores and the heavier p block's d shells are correlated, and other cores are frozen. On 14 small reactions of ours, the local approximation was 0.014 eV (0.6% of their mean size) from canonical CCSD(T) on average, and at most 0.04 eV (3%), and bound every complex a little too weakly.", "water": "With outer waters, a water molecule's chemical potential is the step from (H₂O)₁₂ to (H₂O)₁₃, by the means of about 16 searches of each. Without them, it's that of one molecule in the continuum, at 55.34 mol/L.", "protons": "With outer waters, the proton's chemical potential is calculated, as the step from (H₂O)₁₂ to H⁺(H₂O)₁₂. Without them it isn't calculated: its hydration free energy is −1112.5 kJ/mol, which Tissandier and colleagues derived from measurements (as given by Kelly, Cramer and Truhlar, J. Phys. Chem. B 111, 408).", "properties": "Charges, spins and Wiberg's bond orders are of ωB97M-V's orbitals in SMD, in intrinsic atomic orbitals that are built on the free atoms' Hartree–Fock orbitals. The frontier levels are that calculation's too, where the lowest empty one is often a diffuse state, and the dipole is about the centre of mass.", "tests": "Of 464 species that were searched again with twice the starts, 13 came out over 14 kJ/mol lower with outer waters, which is 2.5 powers of ten in a constant, and 13 as much higher. The largest fall was 25 kJ/mol. Of 925 searches of outer waters on ions that had several, 1 ended over 25 kJ/mol above their middle one, or the lower of two. Such a stray is left out, but wouldn't be noticed in a complex with a ligand, which nearly always has only one. In 189 reactions with no outer waters, ωB97M-V/def2-QZVPPD was 2.9 kJ/mol from the main method on average (4.2% of their free energies' mean size). In 189 reactions with no outer waters, ωB97M-V by Psi4 was 0.9 kJ/mol from the main method on average (1.3% of their free energies' mean size).", "runs": "The runs below include those on rival forms, whose warnings needn't apply to the forms that are used."}, "doubts": ["Some of these results are doubtful; see the notes after them."], "results": [{"model": "with 12 outer waters", "equation": "[B(C₂O₄)(OH)(H₂O)] ⇌ [B(C₂O₄)(OH)₂]⁻ + H⁺", "known_error": "Against 183 pKa values of complexes and oxoacids that were measured, or follow from measured constants, ωB97M-V's values with 12 outer waters were 1.6 powers of ten off on average (26% of their mean size), with a mean error of −0.3. The other methods' average misses were: PBE0-D3(BJ) 2.2, r²SCAN-D4 2.6, CCSD(T) 2.1 (on 81). Between like-charged cases that differ only in the ion or the ligand, the 1548 changes were off by 55% of their measured mean size, and 90% of the 1221 of a power of ten or more had the right sign. Within one oxidation state, the 563 changes were off by 80% of their measured mean size, and 85% of the 362 of a power of ten or more had the right sign. The check of ωB97M-V, whose marks were 2 powers of ten, 50% and 85%, was missed. For the 50 with this case's charges, the mean error was −1.0, with a standard deviation of 2.2. Too few have this ion or this ligand to give an error for those.", "scatter": "Independent searches of one solute's outer waters scatter by about 6 kJ/mol, which here is a standard deviation of about 1.4 in the value.", "pKa": {"ωB97M-V": 0.4, "PBE0-D3(BJ)": 2.2, "r²SCAN-D4": 0.9, "CCSD(T)": 1.0}, "agreement": "The 4 methods agree in sign, and span 1.8. They share the structures and the model of the water, whose errors aren't in that spread."}, {"model": "with no outer waters", "equation": "[B(C₂O₄)(OH)(H₂O)] ⇌ [B(C₂O₄)(OH)₂]⁻ + H⁺", "known_error": "Against 184 pKa values of complexes and oxoacids that were measured, or follow from measured constants, ωB97M-V's values with no outer waters were 3.7 powers of ten off on average (61% of their mean size), with a mean error of −1.6. The other methods' average misses were: PBE0-D3(BJ) 3.7, r²SCAN-D4 3.6, LC-ωPBE-D3(BJ) 3.8, CCSD(T) 4.3 (on 98). Between like-charged cases that differ only in the ion or the ligand, the 1583 changes were off by 91% of their measured mean size, and 87% of the 1256 of a power of ten or more had the right sign. Within one oxidation state, the 564 changes were off by 118% of their measured mean size, and 85% of the 363 of a power of ten or more had the right sign. The check of ωB97M-V, whose marks were 2 powers of ten, 50% and 85%, was missed. For the 51 with this case's charges, the mean error was −1.4, with a standard deviation of 3.9. Too few have this ion or this ligand to give an error for those.", "pKa": {"ωB97M-V": -7.6, "PBE0-D3(BJ)": -5.1, "r²SCAN-D4": -6.0, "LC-ωPBE-D3(BJ)": -5.2, "CCSD(T)": -5.2}, "agreement": "The 5 methods agree in sign, and span 2.5, or 33% of ωB97M-V's value. They share the structures and the model of the water, whose errors aren't in that spread.", "in_another_continuum": {"ωB97M-V in C-PCM": -9.1}}], "free_energy's_parts_kJ_per_mol": {"ωB97M-V energy in a vacuum": 1225.6, "ωB97M-V SMD solvation": -107.9, "the protons' cited hydration": -1112.5, "B3LYP-D4 nuclear motion, with spin and symmetry": -48.4, "total with no outer waters": -43.3, "ωB97M-V change to the model with outer waters": 45.3, "total with 12 outer waters": 2.0}, "species": [{"species": "[B(C₂O₄)(OH)(H₂O)]", "spin": "singlet", "coordination_number": 4, "shape": "tetrahedral", "bonds_to_the_centre": [{"donor": "carboxyl O of C₂O₄", "B3LYP-D4_lengths_Å": [1.483, 1.489], "ωB97M-V_bond_orders": [0.69, 0.68]}, {"donor": "OH", "B3LYP-D4_lengths_Å": [1.387], "ωB97M-V_bond_orders": [0.96]}, {"donor": "H₂O", "B3LYP-D4_lengths_Å": [1.563], "ωB97M-V_bond_orders": [0.58]}], "ωB97M-V_charges_e": {"B": 0.99, "C₂O₄": -1.02, "OH": -0.35, "H₂O": 0.38}, "most_positive_proton": {"on": "O", "ωB97M-V_charge_e": 0.473, "B3LYP-D4_bond_length_Å": 0.977}, "ωB97M-V_levels_eV": {"highest filled": -10.687, "lowest empty": 0.42}, "ωB97M-V_dipole_D": 12.67, "ωB97M-V_SMD_solvation_energy_kJ_per_mol": -142.0, "CCSD_T1_diagnostic": 0.0148, "B3LYP-D4_zero_point_energy_kJ_per_mol": 190.2, "symmetry_number": 1, "searched": {"relaxations by the learned potential": 220, "constitutions ranked by DFT": 12, "forms that DFT began to relax": 9}, "other_forms": [{"form": "[B(C₂HO₄)(OH)₂]", "spin": "singlet", "shape": "trigonal planar", "donors": {"carboxyl O of C₂HO₄": 1, "OH": 2}, "the_ligands'_movable_protons_are_on": {"carboxyl O": 1}, "free_energy_above_it_with_no_outer_waters_kJ_per_mol": {"ωB97M-V": 11.2, "PBE0-D3(BJ)": 13.3, "r²SCAN-D4": 9.7, "LC-ωPBE-D3(BJ)": 17.3}}, {"form": "[B(C₂HO₄)(OH)₂(H₂O)]", "spin": "singlet", "shape": "tetrahedral", "donors": {"carboxyl O of C₂HO₄": 1, "OH": 2, "H₂O": 1}, "the_ligands'_movable_protons_are_on": {"carboxyl O": 1}, "free_energy_above_it_with_no_outer_waters_kJ_per_mol": {"ωB97M-V": 33.3, "PBE0-D3(BJ)": 33.6, "r²SCAN-D4": 28.3, "LC-ωPBE-D3(BJ)": 38.4}}], "B3LYP-D4_harmonic_wavenumbers_cm⁻¹": "87 114 183 244 322 330 348 361 453 493 538 578 613 671 725 777 837 893 942 957 1059 1241 1251 1334 1592 1804 1838 3669 3734 3811", "B3LYP-D4_atoms_Å": "B 0.000 0.000 0.000; O -0.686 1.321 -0.021; C -0.149 2.096 -0.941; O -0.485 3.221 -1.223; C 1.002 1.302 -1.609; O 1.049 0.114 -1.042; O 1.720 1.708 -2.491; O -0.777 -1.137 -0.168; O 0.689 -0.041 1.402; H -1.510 -1.206 0.460; H 1.124 -0.887 1.624; H 1.302 0.686 1.626", "forms_compared_with_outer_waters": {"about": "Each is from its own search, and as DFT left it. Their free energies are by ωB97M-V and the learned potential's vibrations, and are unsure by about 10 kJ/mol. ", "forms": [{"form": "[B(C₂O₄)(OH)(H₂O)]", "spin": "singlet", "shape": "tetrahedral", "donors": {"carboxyl O of C₂O₄": 2, "OH": 1, "H₂O": 1}, "free_energy_kJ_per_mol": 0}, {"form": "[B(C₂HO₄)(OH)₂]", "spin": "singlet", "shape": "trigonal planar", "donors": {"carboxyl O of C₂HO₄": 1, "OH": 2}, "the_ligands'_movable_protons_are_on": {"carboxyl O": 1}, "free_energy_kJ_per_mol": 66}]}, "its_clusters_with_outer_waters": [{"hydrogen_bonds_given_to_the_outer_waters": 3, "hydrogen_bonds_taken_from_them": 3, "ωB97M-V_charge_on_them_e": 0.27, "B3LYP-D4_bonds_to_the_centre_Å": {"carboxyl O of C₂O₄": [1.52, 1.53], "OH": [1.399], "H₂O": [1.467]}, "ωB97M-V_chemical_potential_less_that_with_no_outer_waters_kJ_per_mol": -31.8}], "the_first_cluster's_B3LYP-D4_atoms_Å": "B 0.000 0.000 0.000; O -1.209 0.752 -0.558; C -1.000 1.130 -1.786; O -1.755 1.778 -2.487; C 0.394 0.623 -2.224; O 0.924 -0.011 -1.207; O 0.893 0.793 -3.313; O -0.267 -1.311 0.409; O 0.536 0.866 1.056; H -0.648 -1.381 1.315; H 1.334 0.510 1.608; H 0.669 1.902 0.793; O 1.323 -3.550 -0.011; H 0.733 -2.778 0.149; H 1.821 -3.659 0.829; O 4.255 -1.476 1.140; H 5.206 -1.296 1.103; H 3.946 -1.579 0.199; O 1.406 -1.920 3.989; H 1.866 -2.624 3.478; H 0.478 -1.924 3.669; O 3.239 2.376 3.739; H 4.170 2.300 3.995; H 3.015 1.512 3.312; O -1.631 4.368 0.872; H -1.953 4.087 1.742; H -2.305 4.031 0.229; O 2.901 -3.565 2.320; H 3.430 -4.331 2.588; H 3.539 -2.900 1.967; O 0.784 3.234 0.405; H -0.087 3.680 0.585; H 1.465 3.691 0.966; O -1.207 -1.670 2.967; H -1.825 -2.413 3.059; H -1.665 -0.913 3.366; O 2.674 4.374 1.970; H 2.942 3.663 2.608; H 3.477 4.579 1.467; O 3.128 -1.886 -1.277; H 2.525 -2.586 -0.922; H 2.526 -1.127 -1.392; O 2.461 0.062 2.495; H 2.076 -0.623 3.110; H 3.161 -0.420 1.985; O -3.441 3.472 -0.994; H -4.166 2.967 -0.594; H -2.951 2.819 -1.539"}, {"species": "[B(C₂O₄)(OH)₂]⁻", "spin": "singlet", "coordination_number": 4, "shape": "tetrahedral", "bonds_to_the_centre": [{"donor": "carboxyl O of C₂O₄", "B3LYP-D4_lengths_Å": [1.544, 1.544], "ωB97M-V_bond_orders": [0.6, 0.6]}, {"donor": "OH", "B3LYP-D4_lengths_Å": [1.423, 1.423], "ωB97M-V_bond_orders": [0.88, 0.88]}], "ωB97M-V_charges_e": {"B": 0.94, "C₂O₄": -1.14, "OH, on average": -0.4}, "most_positive_proton": {"on": "O", "ωB97M-V_charge_e": 0.403, "B3LYP-D4_bond_length_Å": 0.967}, "ωB97M-V_levels_eV": {"highest filled": -10.337, "lowest empty": 0.809}, "ωB97M-V_dipole_D": 6.16, "ωB97M-V_SMD_solvation_energy_kJ_per_mol": -250.0, "CCSD_T1_diagnostic": 0.0156, "B3LYP-D4_zero_point_energy_kJ_per_mol": 157.6, "symmetry_number": 2, "searched": {"relaxations by the learned potential": 220, "constitutions ranked by DFT": 9, "forms that DFT began to relax": 6}, "B3LYP-D4_harmonic_wavenumbers_cm⁻¹": "85 116 232 265 334 340 351 376 462 517 579 598 653 683 842 854 923 941 1028 1134 1148 1292 1379 1764 1796 3823 3826", "B3LYP-D4_atoms_Å": "B 0.000 0.000 0.000; O 1.906 -2.974 0.272; C 1.322 -1.912 0.380; O 0.541 -1.356 -0.501; C 1.396 -0.987 1.620; O 0.670 0.069 1.389; O 2.032 -1.230 2.628; O -1.414 -0.140 0.087; O 0.511 1.097 -0.748; H -1.852 0.716 0.192; H -0.006 1.253 -1.551", "its_clusters_with_outer_waters": [{"hydrogen_bonds_given_to_the_outer_waters": 2, "hydrogen_bonds_taken_from_them": 5, "ωB97M-V_charge_on_them_e": -0.15, "B3LYP-D4_bonds_to_the_centre_Å": {"carboxyl O of C₂O₄": [1.529, 1.554], "OH": [1.421, 1.425]}, "ωB97M-V_chemical_potential_less_that_with_no_outer_waters_kJ_per_mol": 6.4}], "the_first_cluster's_B3LYP-D4_atoms_Å": "B 0.000 0.000 0.000; O 2.853 -2.077 0.294; C 1.891 -1.325 0.403; O 1.076 -0.985 -0.537; C 1.480 -0.609 1.706; O 0.451 0.145 1.454; O 2.044 -0.737 2.778; O -1.253 -0.662 -0.106; O 0.137 1.267 -0.637; H -1.949 -0.304 0.494; H -0.155 1.194 -1.575; O 1.594 -4.678 3.156; H 2.481 -4.324 2.914; H 1.418 -4.321 4.059; O 1.091 -3.575 5.659; H 0.373 -4.021 6.132; H 0.735 -2.675 5.441; O 2.402 -4.150 -1.546; H 2.661 -3.386 -0.987; H 2.614 -3.878 -2.452; O -0.578 0.672 -3.281; H -0.926 -0.235 -3.122; H -1.322 1.159 -3.667; O -3.052 0.076 1.811; H -3.973 -0.150 1.610; H -2.719 -0.666 2.375; O -1.866 -1.946 3.220; H -1.274 -2.442 2.586; H -2.447 -2.614 3.615; O 0.166 -1.102 4.917; H -0.606 -1.356 4.359; H 0.847 -0.836 4.267; O 2.799 2.002 -0.526; H 3.276 1.164 -0.616; H 1.847 1.750 -0.589; O -1.477 -1.891 -2.446; H -2.390 -2.081 -2.710; H -1.540 -1.445 -1.558; O -0.092 -3.135 1.631; H -0.208 -3.500 0.723; H 0.504 -3.750 2.121; O -0.333 -4.095 -0.987; H 0.615 -4.133 -1.252; H -0.722 -3.390 -1.547; O 4.011 -3.536 2.375; H 3.661 -2.960 1.660; H 4.604 -4.158 1.928"}], "notes_on_the_results": {"doubts": ["[B(C₂O₄)(OH)(H₂O)]: Other clusters with outer waters were dropped as DFT relaxed them (in 1 attempt, a hydroxide or hydronium ion split off), so any that lasted may be untypical."]}, "run_times": ["a search by a learned potential (OrbMol-v2, with a cheap continuum), with single points and forces by B3LYP-D4 in C-PCM water in PySCF, 2 runs (14 to 15 atoms): 167 to 193 s each on 16 vCPUs (AMD EPYC, Intel Xeon).", "relaxation of the likeliest forms by B3LYP-D4 in C-PCM water, in PySCF, 2 runs (14 to 15 atoms): 172 to 233 s each on 8 vCPUs (AMD EPYC, Intel Xeon).", "a search by a learned potential (OrbMol-v2, with a cheap continuum), with single points by B3LYP-D4 in C-PCM water in PySCF (3 atoms): 18 s on 8 vCPUs (AMD EPYC).", "relaxation of the likeliest forms by B3LYP-D4 in C-PCM water, in PySCF (3 atoms): 17 s on 4 vCPUs (AMD EPYC).", "vibrations by B3LYP-D4 in C-PCM water, in PySCF, 4 runs (3 to 12 atoms): 5 to 438 s each on 4 vCPUs (AMD EPYC, Intel Xeon).", "def2-TZVPD single points in PySCF, in four functionals in SMD water, and in ωB97M-V also in C-PCM and a vacuum, 7 runs (3 to 15 atoms): 11 to 590 s each on 4 vCPUs (AMD EPYC, Intel Xeon).", "vibrations by B3LYP-D4 in C-PCM water, in PySCF (15 atoms): 306 s on 16 vCPUs (Intel Xeon).", "a search of outer waters by a learned potential (OrbMol-v2, with a cheap continuum), 3 runs (47 to 48 atoms): 628 to 1,225 s each on 32 vCPUs (AMD EPYC, Intel Xeon).", "relaxation with outer waters by B3LYP-D4 in C-PCM water, in PySCF, 3 runs (47 to 48 atoms): 617 to 1,277 s each on 16 vCPUs (AMD EPYC).", "def2-TZVPD single points in PySCF, in three functionals in SMD water, 3 runs (47 to 48 atoms): 894 to 993 s each on 16 vCPUs (AMD EPYC, Intel Xeon).", "vibrations with outer waters by B3LYP-D4 in C-PCM water, in PySCF, 4 runs (47 to 48 atoms): 801 to 1,266 s each on 32 vCPUs (AMD EPYC)."]}